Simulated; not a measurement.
{"formula": "YAgSe2", "space_group": "P2_12_12_1", "property": "Seebeck coefficient against doping and temperature", "of": {"carriers": "electrons"}, "method": {"name": "Boltzmann equation at a constant relaxation time, on HSE06's bands with spin–orbit coupling, as our own script fitted them to its levels and r²SCAN's", "program": "The DFT code and BoltzTraP2 26.3.1", "known_error": "In our only tests with gaps over 1 eV in r²SCAN, on three oxides and TiCoSb, whose gaps reach 2.2 eV, it fell short of all 14 measured coefficients, typically by a third. Our checks add no k-points between the lines that a note describes, so a value can occasionally be off by several times what they show, above all where many bands cross near an edge, as in a supercell."}, "notes": ["Each mass is that of one parabolic band with as many electrons and the same conductivity or Seebeck coefficient.", "The values without an axis are for grains of all orientations side by side.", "While one sign of carrier conducts, the coefficient depends on how the relaxation time changes with energy, and not on its length. The second set of values has scattering in proportion to the density of states, which in doped crystals missed measurements by more, nearly always falling short, and sometimes had the wrong sign.", "The highest power factor is sought among the dopings of 10¹⁷ to 10²¹ per cm³ that give the coefficient the carriers' own sign, and leave the Fermi level within 0.5 eV of the gap.", "Doping only moves the Fermi level in the static crystal's bands, which is crude at 10²¹ per cm³. Phonon drag and polarons are left out, and whether the crystal can be so doped or so heated isn't calculated.", "The remaining notes are on the crystal's structure and ground state.", "A real form can lie above another if it is made at high pressure or temperature. DFT can also misrank two forms, as r²SCAN puts rutile above anatase, and hcp Co above bcc.", "r²SCAN puts Cu's and Ag's filled d levels too high, so such a compound's gap is typically 0.6 to 1.1 eV too narrow, and can close."], "structure": {"cell": {"a": 4.243, "b": 6.821, "c": 13.787}, "sites": [["Ag", "4a", 0.005, 0.2051, 0.3743], ["Y", "4a", 0.2302, 0.7055, 0.3725], ["Se", "4a", 0.2305, 0.5905, 0.7262], ["Se", "4a", 0.2349, 0.991, 0.5258]], "relaxed_in": "r²SCAN", "starting_structure": "a calculated one from the Materials Project"}, "values": {"net_doping_per_cm3": [1e+18, 1e+19, 1e+20, 1e+21], "seebeck_coefficient_microvolt_per_K": {"300 K": [-550, -354, -173, -47], "600 K": [-641, -444, -250, -94], "900 K": [-696, -498, -302, -130]}, "seebeck_coefficient_with_scattering_by_density_of_states_microvolt_per_K": {"300 K": [-475, -282, -126, -6], "600 K": [-586, -389, -202, -34], "900 K": [-637, -439, -244, -68]}, "seebeck_coefficient_by_axis_microvolt_per_K": {"a": {"300 K": [-557, -360, -178, -38], "600 K": [-641, -443, -248, -81], "900 K": [-688, -490, -294, -116]}, "b": {"300 K": [-553, -358, -178, -53], "600 K": [-643, -445, -251, -89], "900 K": [-692, -494, -298, -119]}, "c": {"300 K": [-488, -291, -108, -135], "600 K": [-640, -444, -272, -206], "900 K": [-779, -582, -395, -228]}}, "conductivity_over_relaxation_time_1e18_per_ohm_m_s": {"300 K": [0.033, 0.33, 3.3, 28], "600 K": [0.031, 0.31, 3.1, 27], "900 K": [0.029, 0.29, 2.8, 25]}, "conductivity_over_relaxation_time_by_axis_1e18_per_ohm_m_s": {"a": {"300 K": [0.072, 0.72, 7.3, 63], "600 K": [0.07, 0.7, 6.9, 58], "900 K": [0.063, 0.63, 6.2, 52]}, "b": {"300 K": [0.019, 0.19, 1.9, 17], "600 K": [0.018, 0.18, 1.8, 16], "900 K": [0.017, 0.16, 1.6, 14]}, "c": {"300 K": [0.0091, 0.088, 0.64, 4.9], "600 K": [0.0059, 0.058, 0.53, 7.4], "900 K": [0.0067, 0.067, 0.68, 9.4]}}, "undoped_seebeck_coefficient_microvolt_per_K": {"900 K": 131}, "undoped_seebeck_coefficient_with_scattering_by_density_of_states_microvolt_per_K": {"900 K": 818}, "undoped_seebeck_coefficient_by_axis_microvolt_per_K": {"a": {"900 K": -517}, "b": {"900 K": 632}, "c": {"900 K": 811}}, "undoped_conductivity_over_relaxation_time_1e18_per_ohm_m_s": {"900 K": 1.7e-05}, "undoped_conductivity_over_relaxation_time_by_axis_1e18_per_ohm_m_s": {"a": {"900 K": 2.3e-05}, "b": {"900 K": 1.7e-05}, "c": {"900 K": 9.9e-06}}, "undoped_carriers_of_each_sign_per_cm3": {"900 K": 250000000000000.0}, "fermi_level_above_the_conduction_band_bottom_eV": {"300 K": [-0.09, -0.03, 0.04, 0.23], "600 K": [-0.25, -0.13, 0.0, 0.21], "900 K": [-0.43, -0.25, -0.06, 0.18]}, "conductivity_mass_in_electron_masses": {"300 K": [0.85, 0.85, 0.86, 0.99], "600 K": [0.9, 0.9, 0.92, 1.0], "900 K": [0.98, 0.98, 0.99, 1.1]}, "seebeck_mass_in_electron_masses": {"300 K": [1.5, 1.6, 1.6, 1.6], "600 K": [1.6, 1.6, 1.6, 1.7], "900 K": [1.6, 1.6, 1.6, 1.7]}, "highest_power_factor_over_relaxation_time_1e10_W_per_m_K2_s": {"300 K": 10, "600 K": 25, "900 K": 43}, "doping_at_that_power_factor_per_cm3": {"300 K": 1e+20, "600 K": 4e+20, "900 K": 8e+20}, "seebeck_coefficient_at_that_power_factor_microvolt_per_K": {"300 K": -146, "600 K": -142, "900 K": -142}, "gap_of_these_bands_eV": 2.05}, "ground_state": {"method": "r²SCAN", "program": "dft", "energy_above_hull_meV_per_atom": 10, "magnetic_order": "none"}, "notes_on_the_results": {"notes": ["The bands are r²SCAN's, corrected by a fit to HSE06's own levels at 47 k-points. Near the edges the fit misses a point that is left out of it by about 6 meV, on average.", "The bands have a gap of 2.05 eV, against a gap of 1.57 eV in r²SCAN with spin–orbit coupling.", "The sums count the calculated bands' states within 1.2 eV of the band edges, with BoltzTraP2's limit on the Fermi function's argument (fd._FD_XMAX) set to 60. For the second set, our script finds the mean squared velocity at each energy in bins of 0.005 meV, on up to eight randomly shifted k-meshes.", "BoltzTraP2 interpolated the bands from 610 k-points that symmetry leaves distinct, and misses further points near the edges by about 1 meV. The crystal's lattice planes lie up to 13.8 Å apart, so each k-point near a band edge was put on a line of 16 across the zone, at right angles to those planes. As a check, the sums were repeated with lines of half as many, and with a Fourier series that is smoother from one line to the next, each time with other random shifts. That changes the given tables of Seebeck coefficients and conductivities by 4% or less, with a coefficient's size taken as at least 86 μV/K and at most 500.", "The undoped values hang on the gap, and the coefficient above all on the assumption that electrons and holes have the same relaxation time. At 900 K they hold only for a perfect crystal, since a real one's defects can outnumber so few carriers. At 300 and 600 K so few carriers cross the gap that they aren't given.", "The remaining notes are on the crystal's structure and ground state.", "The crystal lies 10 meV per atom above another structure of this formula, one built by analogy with a form of YAgTe₂, in space group P-42_1m."]}, "run_times": {"this_property": ["r²SCAN+SOC single point with band energies, 8 runs (16 atoms, 24 k-points): from 21 s (bands at 6 k-points) to 2.1 min (bands at 44 k-points) on 16 vCPUs, summing to 10 min.", "Gaussian-process model of a hybrid's correction to the bands, 4 runs: 2 to 3 s each on 4 vCPUs (AMD EPYC), summing to 10 s.", "HSE06+SOC single point with band energies, 6 runs (16 atoms, 8 k-points, light settings): from 2.4 min to 6.5 min (both of those: bands at 9 k-points) on 32 vCPUs, summing to 23 min.", "r²SCAN+SOC single point with band energies, 8 runs (16 atoms, 24 k-points): from 53 s to 4.8 min (both of those: bands at 55 k-points) on 16 vCPUs (Intel Xeon), summing to 15 min.", "BoltzTraP2, band interpolation and Boltzmann transport, 3 runs (16 atoms, 26 bands): from 24 s to 36 s (both of those: 610 irreducible k-points) on 4 vCPUs (AMD EPYC), summing to 92 s.", "Together these used 19 vCPU-hours."]}}